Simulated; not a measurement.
{"material": "amorphous SiO₂/largely crystalline HfO₂ with an oxide layer of 75% B and 25% In", "family": "dipole layers between amorphous silica and largely crystalline hafnia", "design": {"dopant": "B", "codopant": "In", "share": 25}, "added_cations_1e14_per_cm2": {"B": 5.44, "In": 1.81}, "method": "Learned potentials made this structure. NEP89 quenched the two films, and PET-MAD relaxed them, and then, with every mass set to 25 u, melted the middle of the stack at 5000 K, held it at 3200 K for 4.5 ps, cooled it to 1400 K in 9 ps and then to 100 K, and relaxed it. r²SCAN at 500 eV (PAW, Γ point, dipole correction) then relaxed it for up to 12 steps, towards 0.12 eV/Å. Atoms tagged 0 stayed where the potentials put them, and those tagged 2 moved as one body. The undoped stacks' and crystalline oxides' values were calculated beforehand in the DFT code, with the same PAW files. A threshold shift is the vacuum step of a blank, which is the same stack with a layer of HfO₂, less this stack's.", "check_against_measurements": "This method missed its check: for six elements, differences between mean shifts were 0.32 V off, where 0.25 was allowed and predicting no change gives 0.44. That supports a large change's direction, and not its size. The other quantities are unchecked. No measured shift was compared for B. No measured shift was compared for In.", "limits": "There is no silicon channel, gate metal or fixed charge, and the layer was put at the interface by hand. The potentials have no explicit long-range electrostatics. PET-MAD's energies favour large dipoles more than r²SCAN's do, so it probably exaggerates differences between layers. The slab's free faces can set its gap. The melt's height is fixed by an assumed volume for each oxide, which the added thickness mostly repeats.", "note": "This is one small glass. Its step scatters from glass to glass by 0.6 to 1.2 V, depending on the layer, so only the mean of many is a prediction. A state's shares are as the DFT code divides it among the atoms, and another division would give other shares.", "zero_of_the_shifts": "The blank only adds HfO₂ to HfO₂, which should shift nothing, yet its vacuum step lies 0.26 ± 0.05 V from that of the stack with no layer, for an unknown cause. So the zero of these shifts is unsure by about that much, and those from the blank were mostly more negative than the measured ones. This layer's mean shift is negative from the blank and positive from the stack with no layer, so the calculation doesn't show which way it moves a threshold.", "threshold_shift_of_all_cells_V": {"mean": -0.153, "standard_error": 0.076, "cells": 126, "mean_from_the_stack_with_no_layer": 0.111}, "r2SCAN": {"vacuum_step_hafnia_less_silica_eV": -1.653, "slab_gap_eV": 3.445, "highest_filled_state_shares": {"O": 0.94, "Si": 0.0, "Hf": 0.06, "In": 0.0, "B": 0.0}, "lowest_empty_state_shares": {"O": 0.52, "Si": 0.01, "Hf": 0.07, "In": 0.39, "B": 0.01}, "threshold_shift_V": 1.105, "largest_force_left_eV_per_angstrom": 0.107, "dopants": {"B": {"effective_coordination_number": 3.13, "oxygen_bond_angstrom": 1.389, "share_of_its_oxygens_on_Si": 0.31, "share_of_its_oxygens_on_Hf": 0.56}, "In": {"effective_coordination_number": 4.58, "oxygen_bond_angstrom": 2.16, "share_of_its_oxygens_on_Si": 0.3, "share_of_its_oxygens_on_Hf": 0.9}}, "Si_O_Si_bridges": 39, "oxygens_on_one_Si": 18, "O_O_bonds": 0}, "structure_from_the_learned_potentials": {"cell_angstrom": [10.5, 10.5, 29.0], "elements": "O O Si Si O O O O O Si O O O Si Si Si O O Si O Si O O Si O Si O Si O O O O O O O Si Si O Si O Si Si Si O O O Si Si O Si O O O O Si O O Si O O O O O O Si O O O O O Si O Hf O O O O Hf Hf Hf O O O O O Hf O Hf O Hf O O O O Hf Hf O O Hf O O O Hf Hf Hf O O O O Hf O O Hf O O Hf Hf O O O O O O O O Hf O Hf O O O O Hf O O O Hf Hf O Hf O O Hf O In O B O O In B O O B B O O O O O B O O B", "tags": "01011100010100111110101100111011011000000010000101000001101110110101001122121222111121212111222212121112122211222112112212211112111212212221121211111111111111111111", "positions_angstrom": [[4.548, 9.423, 6.376], [7.984, 5.973, 12.466], [1.286, 8.733, 8.985], [0.67, 2.614, 9.809], [2.892, 4.632, 17.088], [3.775, 1.228, 11.145], [8.358, 1.677, 8.546], [8.595, 7.397, 7.84], [8.01, 4.345, 7.652], [4.489, 6.484, 10.327], [7.079, 8.586, 5.887], [0.47, 1.614, 11.037], [4.397, 6.359, 8.763], [4.321, 5.8, 7.267], [4.407, 8.11, 12.513], [2.393, 0.332, 18.899], [9.89, 3.538, 9.408], [5.394, 8.748, 17.396], [0.628, 10.028, 16.602], [0.946, 1.65, 8.528], [9.373, 7.438, 9.247], [2.76, 8.645, 8.298], [5.969, 1.33, 9.792], [3.036, 4.137, 14.135], [8.089, 6.135, 5.66], [7.242, 4.876, 6.307], [9.606, 7.588, 12.126], [4.468, 1.958, 9.884], [1.888, 0.274, 12.781], [6.336, 0.711, 5.404], [4.255, 7.975, 10.897], [3.314, 5.648, 11.103], [6.229, 2.314, 7.444], [5.5, 6.989, 13.033], [3.168, 3.468, 12.606], [0.662, 1.818, 6.918], [0.393, 9.435, 6.31], [3.767, 2.085, 8.378], [6.037, 2.273, 5.846], [2.039, 2.406, 6.342], [8.977, 3.139, 8.115], [6.831, 1.205, 8.444], [0.851, 0.129, 11.557], [0.237, 0.528, 6.012], [6.647, 10.227, 7.823], [4.456, 2.57, 5.705], [3.451, 2.866, 6.961], [8.972, 8.992, 11.573], [1.895, 8.942, 5.869], [3.177, 4.052, 11.054], [9.952, 2.892, 6.833], [6.951, 3.549, 5.335], [3.434, 4.455, 7.243], [9.718, 8.455, 5.717], [8.378, 7.651, 6.252], [4.509, 3.533, 10.312], [1.856, 3.631, 10.24], [3.227, 8.516, 6.724], [5.15, 9.588, 12.694], [1.615, 9.164, 15.658], [3.275, 9.479, 18.716], [3.613, 6.975, 6.396], [6.935, 5.567, 15.498], [5.972, 5.977, 10.717], [6.135, 9.835, 6.326], [9.914, 10.134, 12.159], [0.512, 7.299, 9.162], [8.999, 8.868, 9.953], [0.296, 9.447, 7.924], [5.799, 5.492, 6.701], [6.386, 5.815, 12.27], [1.341, 9.6, 10.371], [1.395, 0.172, 22.136], [5.23, 8.927, 21.656], [8.948, 4.065, 19.748], [0.026, 0.176, 23.608], [0.161, 9.142, 17.857], [9.232, 1.922, 23.236], [1.394, 7.172, 22.134], [9.232, 8.921, 23.238], [3.45, 7.458, 15.987], [1.177, 3.79, 19.935], [1.285, 6.759, 20.009], [9.9, 0.309, 15.954], [5.275, 7.175, 23.614], [3.572, 1.166, 13.228], [8.086, 0.172, 23.664], [2.403, 5.24, 18.994], [2.507, 1.922, 21.852], [9.88, 9.336, 19.64], [0.442, 5.627, 17.871], [6.871, 1.87, 17.895], [0.027, 7.175, 23.609], [8.086, 3.673, 23.663], [3.979, 8.921, 23.24], [6.643, 7.173, 22.141], [6.327, 7.228, 20.053], [10.479, 5.428, 21.651], [9.967, 2.458, 19.601], [7.755, 1.923, 21.852], [4.07, 4.029, 19.332], [8.766, 5.864, 17.132], [3.757, 9.506, 16.508], [1.394, 3.673, 22.135], [5.586, 5.347, 19.576], [8.086, 7.172, 23.665], [5.275, 0.174, 23.613], [7.755, 5.424, 21.851], [4.026, 6.598, 18.893], [5.321, 1.939, 19.453], [7.757, 8.922, 21.852], [5.275, 3.674, 23.615], [3.979, 5.422, 23.241], [9.014, 7.549, 19.636], [2.79, 2.626, 14.792], [3.98, 1.921, 23.241], [8.612, 1.706, 16.613], [5.432, 2.992, 16.344], [10.48, 8.927, 21.652], [5.229, 5.427, 21.657], [3.001, 7.987, 13.271], [0.026, 3.674, 23.607], [2.834, 3.673, 23.663], [1.874, 0.55, 17.294], [3.945, 0.017, 14.87], [9.907, 5.824, 19.646], [6.429, 3.555, 20.067], [6.644, 0.172, 22.141], [5.928, 0.065, 19.907], [6.618, 0.864, 15.821], [7.066, 10.483, 13.739], [2.834, 0.172, 23.663], [1.872, 7.248, 14.768], [10.479, 1.927, 21.65], [2.508, 8.923, 21.848], [4.698, 1.026, 17.35], [9.231, 5.422, 23.237], [6.643, 3.673, 22.141], [5.228, 1.928, 21.657], [6.402, 3.756, 14.651], [1.974, 5.319, 14.183], [2.834, 7.172, 23.662], [5.156, 8.716, 19.346], [2.507, 5.423, 21.85], [3.325, 2.611, 16.842], [8.157, 2.978, 15.231], [7.461, 5.704, 16.742], [0.144, 6.688, 15.739], [6.132, 4.339, 12.802], [4.635, 5.869, 16.537], [8.855, 6.544, 11.619], [10.048, 2.499, 17.652], [9.024, 0.576, 19.513], [6.537, 9.721, 12.756], [5.901, 1.687, 16.823], [6.443, 5.637, 17.717], [5.609, 1.86, 13.856], [3.24, 1.646, 19.22], [8.868, 6.272, 10.275], [4.424, 4.726, 14.746], [10.151, 6.068, 16.805], [7.379, 9.082, 11.911], [1.178, 0.145, 19.952], [6.353, 0.885, 14.468]]}, "structure_after_r2SCAN": {"cell_angstrom": [10.5, 10.5, 29.0], "elements": "O O Si Si O O O O O Si O O O Si Si Si O O Si O Si O O Si O Si O Si O O O O O O O Si Si O Si O Si Si Si O O O Si Si O Si O O O O Si O O Si O O O O O O Si O O O O O Si O Hf O O O O Hf Hf Hf O O O O O Hf O Hf O Hf O O O O Hf Hf O O Hf O O O Hf Hf Hf O O O O Hf O O Hf O O Hf Hf O O O O O O O O Hf O Hf O O O O Hf O O O Hf Hf O Hf O O Hf O In O B O O In B O O B B O O O O O B O O B", "tags": "01011100010100111110101100111011011000000010000101000001101110110101001122121222111121212111222212121112122211222112112212211112111212212221121211111111111111111111", "positions_angstrom": [[4.548, 9.423, 6.376], [7.907, 5.949, 12.471], [1.286, 8.733, 8.985], [0.658, 2.614, 9.8], [2.645, 4.534, 17.092], [3.731, 1.206, 11.132], [8.358, 1.677, 8.546], [8.595, 7.397, 7.84], [8.01, 4.345, 7.652], [4.451, 6.485, 10.328], [7.079, 8.586, 5.887], [0.464, 1.627, 11.038], [4.397, 6.359, 8.763], [4.321, 5.8, 7.267], [4.296, 8.073, 12.533], [2.103, 0.247, 18.936], [9.877, 3.537, 9.41], [5.135, 8.722, 17.437], [0.381, 9.948, 16.63], [0.946, 1.65, 8.528], [9.365, 7.424, 9.255], [2.76, 8.645, 8.298], [5.957, 1.323, 9.788], [2.841, 4.099, 14.086], [8.089, 6.135, 5.66], [7.242, 4.876, 6.307], [9.487, 7.609, 12.167], [4.452, 1.94, 9.886], [1.794, 0.206, 12.772], [6.336, 0.711, 5.404], [4.178, 7.963, 10.912], [3.278, 5.633, 11.085], [6.229, 2.314, 7.444], [5.403, 6.966, 13.062], [3.061, 3.452, 12.57], [0.662, 1.818, 6.918], [0.393, 9.435, 6.31], [3.767, 2.085, 8.378], [6.037, 2.273, 5.846], [2.039, 2.406, 6.342], [8.977, 3.139, 8.115], [6.831, 1.205, 8.444], [0.772, 0.12, 11.534], [0.237, 0.528, 6.012], [6.647, 10.227, 7.823], [4.456, 2.57, 5.705], [3.451, 2.866, 6.961], [8.867, 9.001, 11.572], [1.895, 8.942, 5.869], [3.15, 4.039, 11.024], [9.952, 2.892, 6.833], [6.951, 3.549, 5.335], [3.434, 4.455, 7.243], [9.718, 8.455, 5.717], [8.378, 7.651, 6.252], [4.502, 3.509, 10.337], [1.85, 3.63, 10.182], [3.227, 8.516, 6.724], [5.034, 9.554, 12.729], [1.388, 9.119, 15.667], [2.977, 9.392, 18.734], [3.613, 6.975, 6.396], [6.693, 5.491, 15.556], [5.927, 5.986, 10.747], [6.135, 9.835, 6.326], [9.811, 10.165, 12.104], [0.512, 7.299, 9.162], [8.94, 8.84, 9.96], [0.296, 9.447, 7.924], [5.799, 5.492, 6.701], [6.308, 5.799, 12.305], [1.298, 9.594, 10.369], [1.038, 0.132, 22.168], [4.873, 8.886, 21.689], [8.632, 4.01, 19.761], [-0.33, 0.136, 23.641], [-0.059, 9.032, 17.874], [8.875, 1.882, 23.268], [1.038, 7.132, 22.167], [8.875, 8.88, 23.271], [3.221, 7.391, 15.98], [0.839, 3.745, 19.964], [0.969, 6.708, 20.034], [9.634, 0.218, 16.009], [4.918, 7.135, 23.647], [3.458, 1.121, 13.201], [7.73, 0.132, 23.697], [2.099, 5.175, 18.99], [2.15, 1.882, 21.884], [9.604, 9.257, 19.633], [0.196, 5.559, 17.884], [6.566, 1.816, 17.944], [-0.329, 7.135, 23.642], [7.73, 3.633, 23.695], [3.622, 8.881, 23.272], [6.287, 7.132, 22.173], [5.98, 7.182, 20.09], [10.123, 5.388, 21.684], [9.667, 2.416, 19.624], [7.398, 1.882, 21.885], [3.729, 3.97, 19.404], [8.528, 5.856, 17.163], [3.514, 9.467, 16.515], [1.038, 3.632, 22.168], [5.257, 5.305, 19.605], [7.729, 7.131, 23.698], [4.918, 0.134, 23.646], [7.399, 5.383, 21.884], [3.716, 6.521, 18.854], [4.993, 1.901, 19.492], [7.401, 8.882, 21.885], [4.919, 3.634, 23.647], [3.622, 5.382, 23.273], [8.709, 7.485, 19.658], [2.567, 2.582, 14.716], [3.623, 1.881, 23.274], [8.337, 1.597, 16.701], [5.167, 2.913, 16.34], [10.124, 8.887, 21.685], [4.872, 5.387, 21.69], [2.884, 7.93, 13.282], [-0.33, 3.634, 23.64], [2.478, 3.633, 23.695], [1.595, 0.498, 17.333], [3.742, -0.018, 14.89], [9.61, 5.763, 19.648], [6.094, 3.521, 20.102], [6.287, 0.131, 22.174], [5.623, 0.029, 19.955], [6.342, 0.766, 15.882], [6.928, 10.42, 13.811], [2.478, 0.132, 23.696], [1.664, 7.215, 14.737], [10.123, 1.887, 21.682], [2.151, 8.883, 21.881], [4.395, 0.981, 17.378], [8.874, 5.382, 23.27], [6.286, 3.633, 22.173], [4.872, 1.888, 21.689], [6.204, 3.689, 14.675], [1.791, 5.293, 14.144], [2.477, 7.132, 23.694], [4.865, 8.696, 19.374], [2.15, 5.383, 21.883], [3.049, 2.528, 16.755], [7.905, 2.87, 15.315], [7.218, 5.655, 16.801], [-0.055, 6.623, 15.749], [6.027, 4.328, 12.836], [4.375, 5.779, 16.549], [8.782, 6.538, 11.635], [9.762, 2.462, 17.681], [8.749, 0.497, 19.44], [6.425, 9.693, 12.788], [5.626, 1.622, 16.858], [6.199, 5.583, 17.775], [5.461, 1.79, 13.87], [2.961, 1.523, 19.329], [8.864, 6.261, 10.295], [4.22, 4.661, 14.737], [9.922, 6.022, 16.814], [7.274, 9.109, 11.909], [0.875, 0.067, 19.978], [6.175, 0.809, 14.519]]}, "run_times": ["melt and quench of 2 cells with the learned potential PET-MAD, 64 runs (164 atoms): 2,029 to 5,369 s each on 4 vCPUs (AMD EPYC, Intel Xeon).", "r²SCAN relaxation, 127 runs (164 atoms): 110 to 740 s each on 16 vCPUs (AMD EPYC, Intel Xeon).", "HSE06 single point, 4 runs (164 atoms): 589 to 679 s each on 16 vCPUs (AMD EPYC)."]}